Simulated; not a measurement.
{"formula": "KMnAcCl6", "space_group": "P-31c", "property": "magnetic ordering temperature, exchange couplings and magnons", "method": {"name": "r²SCAN+U+rVV10 (U = 1.7 eV on Mn) fit to collinear orders' energies, with a classical Monte Carlo", "program": "The DFT code and UppASD 6.0.2", "known_error": "On oxides and fluorides with a U it was mostly too low, and came within a quarter of the measured ordering temperature for 7 of 9 in our first test but only 1 of 11 in a second, where it gave 0.1 to 2 times the measured one, and it was far too high for a ferromagnetic iodide."}, "notes": ["These values belong to the calculated collinear order, which may well not be the real one, and another order would have others.", "The couplings are from the energies of collinear orders, with the relaxed crystal held. 9 runs were made, in cells of up to 36 atoms. The k-meshes have 8 to 32 points.", "The magnons are from linear spin-wave theory without anisotropy.", "The Curie–Weiss temperature is much rougher than an ordering temperature, and can have the wrong sign where couplings compete.", "A coupling's neighbours are the number of such pairs that an atom of its first site has, on average.", "With the same couplings, quantum spins S would have mean-field and Curie–Weiss temperatures (S + 1)/S times as large as these classical ones.", "With a U the couplings and magnons may still be too strong. Classical spins order too low, which can hide that in the temperature.", "The values leave out spin–orbit coupling.", "The remaining notes are on the crystal's structure and ground state.", "In our tests on five chlorides and bromides, the gap in r²SCAN with a U was up to 1.5 eV too narrow.", "r²SCAN+U+rVV10 can choose the wrong magnetic order, or give one to a crystal that really has none."], "caution": "The crystal's structure or ground state is in some doubt; see the notes after the results.", "structure": {"cell": {"a": 7.112, "c": 12.676}, "sites": [["K", "2b", 0, 0, 0], ["Mn", "2c", "1/3", "2/3", 0.25], ["Ac", "2d", "2/3", "1/3", 0.25], ["Cl", "12i", 0.0361, 0.3812, 0.1326]], "relaxed_in": "r²SCAN+U+rVV10 (U = 1.7 eV on Mn)", "starting_structure": "a calculated one from the Alexandria database"}, "values": {"neel_temperature_K": 0.38, "mean_field_temperature_K": 0.52, "curie_weiss_temperature_K": -0.52, "model_keeps_the_order": true, "magnon_bandwidth_meV": 0.054, "fastest_magnon_speed_km_per_s": 0.052, "slowest_magnon_speed_km_per_s": 0.02, "mean_spins_with_what_they_induce_μB": {"Mn": 5.0}, "chief_couplings": [{"pair": "Mn–Mn", "distance_Å": 7.55, "neighbours": 6, "spins": "opposed", "J_meV": -0.02}]}, "ground_state": {"method": "r²SCAN+U+rVV10", "program": "dft", "energy_above_hull_meV_per_atom": 103, "magnetic_order": "antiferromagnetic", "kind_of_order_is_decided_in_this_method": false}, "notes_on_the_results": {"notes": ["They are fitted to E = −Σ J e·e over pairs of unit vectors, so a positive J favours parallel spins. There are 2 couplings, out to 7.6 Å, which take in those of longer bonds. Of the couplings, 1 is too small to tell from none, and taken as none. The fit misses the energies by 0.00 meV per spin, where those energies span 0.14 meV per spin.", "All of one atom's couplings add up to: Mn +0.14 meV. In such a sum each counts as positive where it favours this order. In the model, parallel spins lie 0.14 meV per spin above this order, with the structure held.", "In the model this order is stable against every small turn, so no spiral, canting or other order lies lower.", "The remaining notes are on the crystal's structure and ground state.", "The magnetic order is undecided, since the lowest states are too close to rank with confidence. The spins lie 7.1 Å or more apart and hardly couple, so they would be paramagnetic at all but the lowest temperatures.", "The gap depends on the order: in r²SCAN+U+rVV10 and on the same k-points, another state, with a net moment of 5.0 μB per formula unit, has a gap that is 0.11 eV narrower."]}, "run_times": {"this_property": ["r²SCAN+U+rVV10 single point, 2 runs (18 atoms, 32 k-points, spin-polarised): 2.5 to 3.1 min each on 4 vCPUs (Intel Xeon).", "r²SCAN+U+rVV10 single point, 7 runs (36 atoms, spin-polarised): from 49 s (16 k-points) to 2.1 min (12 k-points) on 16 vCPUs (Intel Xeon), summing to 9.5 min.", "UppASD, classical Heisenberg Monte Carlo temperature scan with the model's ground state and spin waves (2 spins and 6 couplings per cell, supercells of some thousands of spins): 17 s on 16 vCPUs (Intel Xeon).", "Together these used 3.0 vCPU-hours."]}}